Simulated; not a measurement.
{"formula": "AuAsTe4", "space_group": "C2/m", "property": "orbital make-up of the electronic states", "method": {"name": "r²SCAN+rVV10, with Löwdin's projections of the states", "program": "our DFT code", "known_error": "In our tests on 61 crystals, our DFT code and VASP agreed within 0.05 eV on a centre and 1 point on a share nine times in ten, but another choice of orbitals often changes a share by 10 to 60% of itself, and typically moves a centre by 0.1 eV, or by 0.3 for an early metal's d and 0.7 for a metal's p."}, "notes": ["Our DFT code projects the states on free atoms' orbitals, made orthogonal by Löwdin's method, and our own script averages over energy, so counts and shares are approximate.", "A shell's centre is the mean energy of the middle 80% of its filled states, over all its element's atoms, and its marks are the means around their 10% and 90% points. Its count includes its share of the bonds, so a formally empty shell has one too.", "Energies are from the Fermi level, and states are counted down to −12 eV, or −17 for As 4s, As 4p, Te 5s and Te 5p. A shell may have gaps between its marks, so its centre is a mean and needn't be a level. Weight in a distant band can pull a mark far out, and the centre too.", "Densities of states are of both spins, and are converged to about 5%, except beside narrow peaks and in dips. Those at the Fermi level are averaged over about 0.1 eV, so beside a steep edge they take in its tail.", "The rest of the states lies in shells that aren't named, such as most elements' outer s, or in no orbital, as between the atoms. Most metals' empty p shells aren't projected on, so their neighbours' counts and shares take in part of that weight.", "These states are calculated without spin–orbit coupling, which would split Au 5d and Te 5p."], "values": {"filled_shells": {"Au 5d": {"electrons_per_atom": 9.5, "centre_eV": -4.94, "lower_mark_eV": -5.9, "upper_mark_eV": -3.3}, "As 4s": {"electrons_per_atom": 1.9, "centre_eV": -10.89, "lower_mark_eV": -13.8, "upper_mark_eV": -4.1}, "As 4p": {"electrons_per_atom": 3.2, "centre_eV": -3.96, "lower_mark_eV": -9.3, "upper_mark_eV": -1.1}, "Te 5s": {"electrons_per_atom": 1.9, "centre_eV": -11.56, "lower_mark_eV": -13.4, "upper_mark_eV": -6.3}, "Te 5p": {"electrons_per_atom": 4.1, "centre_eV": -3.39, "lower_mark_eV": -6.8, "upper_mark_eV": -0.7}}, "states_at_the_fermi_level_per_eV_per_atom": 0.46, "mean_states_per_eV_per_atom_in_ranges_from_the_fermi_level": {"−1.5 to 0 eV": 0.52, "−0.3 to 0 eV": 0.52, "0 to 0.3 eV": 0.44, "0 to 1.5 eV": 0.46}, "shares_at_the_fermi_level_percent": {"Te 5p": 75, "As 4p": 8, "Au 5d": 6, "Te 5s": 3, "As 4s": 3, "the rest": 5}, "states_at_the_fermi_level_per_eV_per_atom_of_its_element": {"Au 5d": 0.18, "As 4s": 0.075, "As 4p": 0.22, "Te 5s": 0.023, "Te 5p": 0.52}}, "structure": {"cell": {"a": 12.725, "b": 4.216, "c": 7.134, "beta": 123.71}, "sites": [["Au", "2a", 0, 0, 0], ["As", "2d", 0, 0.5, 0.5], ["Te", "4i", 0.1483, 0, 0.4748], ["Te", "4i", 0.352, 0, 0.013]], "relaxed_in": "r²SCAN+rVV10", "starting_structure": "a calculated one from the Alexandria database"}, "ground_state": {"method": "r²SCAN+rVV10", "program": "our DFT code", "energy_above_hull_meV_per_atom": 46, "magnetic_order": "none"}, "notes_on_the_results": {"notes": ["Within 1.5 eV of the Fermi level the density of states, per eV and atom and averaged over about 0.1 eV, is highest (0.56) at −0.30 eV. Within 1.5 eV of the Fermi level it is lowest (0.29) at the upper end of that range."]}, "run_times": {"this_property": ["Our DFT code, r²SCAN+rVV10 single point with density of states (6 atoms, 10×10×10 k-mesh, 18×18×18 k-mesh for the density of states): 66 s on 16 vCPUs (AMD EPYC)."]}}